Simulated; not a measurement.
{"formula": "NiPd3Zn", "space_group": "C2/c", "property": "relaxed structure and formation energy", "method": {"name": "r²SCAN", "program": "dft", "known_error": "On magnetic metals in our tests, it missed measured formation enthalpies by 0.08 eV per atom and volumes by 2% on average. Its competing phases and elements may have used any of our builds. Put on one zero, their energies agreed within 0.13 meV per atom in nine of ten, but about one magnetic run in fifty ended in another state."}, "notes": ["A learned potential took the relaxation's first steps, and DFT finished it. No distortion of lower symmetry was looked for, except any that an order of spins or orbitals brings, so the crystal may be unstable against one.", "The hull is built from a list of measured and predicted phases of these elements, in the same method. Most of those were relaxed by a learned potential and then loosely by DFT, which in a few left the potential's cell as it was.", "In our tests the cohesive energies of 22 transition metals missed by 0.4 eV per atom on average, and a compound carries its elements' errors in proportion.", "The states at the Fermi level are averaged over about 0.1 eV.", "A label such as Pd1 counts that element's sites, in the structure's order.", "The formation energy is relative to ferromagnetic fcc Ni, fcc Pd (ferromagnetic in r²SCAN, unlike the real metal; the moments lower that metal by about 10 meV per Pd atom) and hcp Zn.", "Our list of phases has no other structure of this formula, so none was compared.", "r²SCAN can give a metal moments that are too large, or that the real one lacks, and can choose the wrong order."], "values": {"formation_energy_eV_per_atom": -0.234, "energy_above_hull_meV_per_atom": 60, "cohesive_energy_eV_per_atom": 3.92, "band_gap_eV": 0.0, "states_at_fermi_level_per_eV_per_atom": 0.74, "unenhanced_sommerfeld_coefficient_mJ_per_K2_per_mol_of_atoms": 1.75, "density_g_per_cm3": 10.65, "volume_Å3_per_atom": 13.82, "magnetic_order": "ferromagnetic", "kind_of_order_is_decided_in_this_method": true, "net_moment_μB_per_formula_unit": 1.21, "dimensions_of_bonding": 3, "is_polar": false, "nearest_neighbours_Å": {"Ni–Pd": 2.59, "Pd–Zn": 2.6}, "neighbours": {"Ni": "9 Pd at 2.59 to 2.89 Å and 3 Zn (2 at 2.80 and 1 at 2.82 Å) [cuboctahedron]", "Pd1": "2 Ni at 2.59 Å, 3 Zn (2 at 2.60 and 1 at 2.96 Å) and 7 Pd at 2.74 to 2.80 Å [cuboctahedron]", "Pd2": "4 Zn (2 at 2.62 and 2 at 2.65 Å), 4 Ni (2 at 2.64 and 2 at 2.67 Å) and 4 Pd (1 at 2.73, 1 at 2.74 and 2 at 2.80 Å) [cuboctahedron]", "Pd3": "3 Ni (2 at 2.60 and 1 at 2.89 Å), 2 Zn at 2.62 Å and 7 Pd (3 at 2.73, 2 at 2.75 and 2 at 2.80 Å) [cuboctahedron]", "Zn": "9 Pd at 2.60 to 2.96 Å and 3 Ni (2 at 2.80 and 1 at 2.82 Å) [cuboctahedron]"}, "shortest_distances_of_other_pairs_Å": {"Zn–Zn": 3.95, "Ni–Ni": 3.99}, "lowest_mixture_of_other_formulas": [{"formula": "Pd2Zn", "space_group": "Pnma", "share_of_atoms": 0.6, "formation_energy_eV_per_atom": -0.48, "structure_is_from": "the Materials Project"}, {"formula": "NiPd3", "space_group": "P4/mmm", "share_of_atoms": 0.267, "formation_energy_eV_per_atom": -0.023, "structure_is_by_analogy": true}, {"formula": "Ni", "share_of_atoms": 0.133}], "energy_above_that_mixture_meV_per_atom": 60}, "structure": {"cell": {"a": 4.48, "b": 14.137, "c": 4.472, "beta": 102.6}, "sites": [["Ni", "4e", 0, 0.1492, 0.25], ["Pd", "4e", 0, 0.5579, 0.25], ["Pd", "4e", 0, 0.7519, 0.25], ["Pd", "4e", 0, 0.9447, 0.25], ["Zn", "4e", 0, 0.3485, 0.25]], "relaxed_in": "r²SCAN", "before_relaxation": {"source": "a calculated one from the Alexandria database", "space_group": "C2/c", "cell": {"a": 4.563, "b": 14.112, "c": 4.564, "beta": 103.92}, "sites": [["Ni", "4e", 0, 0.1495, 0.25], ["Pd", "4e", 0, 0.5571, 0.25], ["Pd", "4e", 0, 0.7514, 0.25], ["Pd", "4e", 0, 0.9458, 0.25], ["Zn", "4e", 0, 0.3485, 0.25]]}}, "run_times": {"relaxation_and_ground_state": ["The learned potential PET-OMat, first guess at the structure, which DFT may not use (10 atoms): 12 s on 4 vCPUs (AMD EPYC).", "r²SCAN single point, 2 runs (10 atoms): 26 s (75 k-points, spin-polarised) and 30 s (336 k-points, light settings) on 4 vCPUs (Intel Xeon).", "r²SCAN single point, 16 runs (spin-polarised): from 11 s (10 atoms, 360 k-points, light settings) to 3.0 min (40 atoms, 96 k-points, light settings) on 16 vCPUs, summing to 15 min.", "r²SCAN relaxation, 4 runs (spin-polarised): from 24 s (10 atoms, 280 k-points, 5 steps) to 98 s (20 atoms, 336 k-points, 4 steps) on 16 vCPUs (Intel Xeon), summing to 3.6 min.", "r²SCAN single point with band energies (10 atoms, 672 k-points, bands at 481 k-points, spin-polarised): 35 s on 16 vCPUs (AMD EPYC).", "Together these used 5.1 vCPU-hours."]}}